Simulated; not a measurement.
{"formula": "InAl3As4", "space_group": "P-43m", "property": "a dopant's or impurity's charge states, levels and formation energy", "of": {"defect": "Zr on Al's site"}, "series": ["Guests on Al's site in InAl3As4 (P-43m)", "Zr on Al's site in different crystals"], "results": {"r²SCAN": {"method": {"name": "r²SCAN supercell at one k-point, searched from several starting structures in PBEsol, corrected for its size, and set against HSE06's band edges, with the energies of the states that are stable or nearly so from a larger supercell of 96 atoms", "program": "VASP 6.6.1 for the supercells and the alignment of the band edges, and our DFT code for the host's permittivities, gap in HSE06 and competing phases, with our own scripts for the search, the relaxations and the size correction", "known_error": "As it's run here, against 33 measured levels of 4d and 5d metals on a site (21 in Si or Ge), this method was 0.18 eV off on average, or 14% of the gap (35% at worst), and mostly too high, where guessing mid-gap is 26% off. Any that it didn't find in the gap (5) count as at its edge. That passed our mark. As it's run here, 16 levels of single donors were 0.12 eV from measured ones on average, or 39% of their mean depth. It gave no value for 4 more, which may be the harder ones. The tests of the method as it's run here weren't blind: the calculation, and our rules for which values count, were refined after results on those cases had been seen, though nothing was fitted to them. With earlier builds and no larger supercell, a blind test missed our pass mark on 20 donors, whose depths were 0.15 eV from measured ones on average (75% of the mean depth). Formation energies were checked only for 8 interstitial 3d metals in Si, and were 0.43 eV (16%) from measured ones on average, and mostly too low.", "formation_energies": "They are VASP's, all shifted by under 0.01 eV, which is our DFT code's difference from it on single points at a charge of +1, each with its own elements. That is because VASP's PAW files here are lighter."}, "values": {"host_band_gap_in_HSE06_eV": 2.15, "stable_charges": [1, 0], "further_charges_may_be_stable": true, "transition_levels": [{"charges": "+1/0", "rests_on": "the carrier's orbital in the distorted cell without it, which avoids self-interaction", "above_valence_band_eV": 1.37, "below_conduction_band_eV": 0.78, "kind": "electron localised at the defect"}], "formation_energy_with_fermi_level_at_valence_band_top_eV": {"+1": 0.96, "0": 2.33, "-1": 4.51, "-2": 7.09}, "formation_energy_with_fermi_level_in_mid_gap_eV": 2.04, "growth_for_these_energies": {"favours_the_defect": "most", "chemical_potentials_from_elements_at_0_K_eV": {"Zr": -1.89, "Al": -0.47}, "in_equilibrium_with": ["the phases into which the crystal would decompose, in its place", "solid AlAs from the Materials Project", "solid ZrAs from the Materials Project"]}, "unpaired_electrons": {"+1": 0, "0": 1}, "capture_of_a_carrier": {"charge_before": 0, "captures": "hole", "zero_phonon_line_eV": 1.37, "relaxation_energy_eV": 0.12, "mean_phonon_energy_meV": null, "huang_rhys_factor": null, "classical_barrier_to_nonradiative_capture_eV": null, "emission_peak_if_radiative_eV": 1.25, "emission_width_at_300_K_eV": 0.18}}, "bader_charges": {"method": "Bader's partition of r²SCAN's density in our DFT code, on VASP's structures and spins, in units of e. They are usually much smaller than formal charges.", "by_the_cell's_charge": {"+1": {"guest": 1.82, "atom_that_it_replaces": 2.09, "nearest_neighbours": [{"element": "As", "count": 4, "mean_charge": -1.6, "in_the_perfect_crystal": -1.78}]}}}, "second_code": {"method": "Our DFT code repeated the stable states in r²SCAN as single points on VASP's structures and spins, with its own PAW files and its own energies of the elements. It then searched each for a lower electronic state, with the spin free and the atoms held. The structures, the band edges, any change in a larger supercell and any hydrogen-like estimate are taken from the first calculation, so those aren't checked. For a localised carrier only the closed shell at its structure was repeated, since its energy is taken from that.", "levels_above_valence_band": {"(+1/0)": {"VASP_eV": 1.37, "dft_eV": 1.37, "difference_as_percent_of_the_gap": 0.2}}, "formation_energy_from_the_elements_in_mid_gap": {"VASP_eV": 0.61, "dft_eV": 0.61, "difference_as_percent": 0.3}, "search_by_charge": {"+1": "It found no state more than 0.05 eV lower."}}}, "HSE06": {"method": {"name": "HSE06 supercell at one k-point, with the atoms relaxed from where r²SCAN left them after a search in PBEsol, and corrected for its size, with r²SCAN's changes of energy in a larger supercell of 96 atoms", "program": "Our DFT code, after the semilocal runs in VASP 6.6.1, with our own scripts for the search, the relaxations and the size correction", "known_error": "As it's run here, against 33 measured levels of 4d and 5d metals on a site (21 in Si or Ge), this method was 0.12 eV off on average, or 10% of the gap (32% at worst), and mostly too high, where guessing mid-gap is 26% off. Any that it didn't find in the gap (6) count as at its edge. That passed our mark. As it's run here, 19 levels of single donors were 0.10 eV from measured ones on average, or 32% of their mean depth. It gave no value for 1 more, which may be the harder ones. The tests of the method as it's run here weren't blind: the calculation, and our rules for which values count, were refined after results on those cases had been seen, though nothing was fitted to them. With an earlier build of VASP, no larger supercell and the atoms held, a blind test missed our pass mark on 20 donors, whose depths were 0.13 eV from measured ones on average (59% of the mean depth)."}, "values": {"host_band_gap_eV": 2.15, "stable_charges": [1, 0], "further_charges_may_be_stable": true, "transition_levels": [{"charges": "+1/0", "above_valence_band_eV": 1.33, "below_conduction_band_eV": 0.82}], "capture_of_a_carrier": {"charge_before": 0, "captures": "hole", "zero_phonon_line_eV": 1.33, "relaxation_energy_eV": 0.13, "mean_phonon_energy_meV": null, "huang_rhys_factor": null, "classical_barrier_to_nonradiative_capture_eV": null, "emission_peak_if_radiative_eV": 1.2, "emission_width_at_300_K_eV": 0.19}}}, "DD-RSH-CAM": {"method": {"name": "DD-RSH-CAM supercell at one k-point, with the atoms relaxed from where r²SCAN left them after a search in PBEsol, and corrected for its size, with r²SCAN's changes of energy in a larger supercell of 96 atoms", "program": "Our DFT code, after the semilocal runs in VASP 6.6.1, with our own scripts for the search, the relaxations and the size correction", "known_error": "As it's run here, against 31 measured levels of 4d and 5d metals on a site (21 in Si or Ge), this method was 0.17 eV off on average, or 13% of the gap (32% at worst), and mostly too high, where guessing mid-gap is 25% off. Any that it didn't find in the gap (6) count as at its edge. That passed our mark. It gave no value for 2 more. As it's run here, 20 levels of single donors were 0.15 eV from measured ones on average, or 50% of their mean depth, and mostly too deep. The tests of the method as it's run here weren't blind: the calculation, and our rules for which values count, were refined after results on those cases had been seen, though nothing was fitted to them. With an earlier build of VASP, no larger supercell and the atoms held, a blind test missed our pass mark on 17 donors, whose depths were 0.19 eV from measured ones on average (79% of the mean depth)."}, "values": {"host_band_gap_eV": 2.26, "stable_charges": [1, 0, -1], "further_charges_may_be_stable": true, "transition_levels": [{"charges": "+1/0", "above_valence_band_eV": 1.38, "below_conduction_band_eV": 0.88}, {"charges": "0/-1", "above_valence_band_eV": 2.2, "below_conduction_band_eV": 0.06}], "capture_of_a_carrier": {"charge_before": 0, "captures": "hole", "zero_phonon_line_eV": 1.38, "relaxation_energy_eV": 0.12, "mean_phonon_energy_meV": null, "huang_rhys_factor": null, "classical_barrier_to_nonradiative_capture_eV": null, "emission_peak_if_radiative_eV": 1.26, "emission_width_at_300_K_eV": 0.19}}}}, "agreement": "The functionals r²SCAN, HSE06 and DD-RSH-CAM agree that this defect can turn positive (a donor level), but not on whether it can also turn negative (an acceptor level): in r²SCAN and HSE06 it is stable at a charge of +1 and 0; in DD-RSH-CAM at +1, 0 and −1. A level counts here however deep it is, and needn't dope the crystal. Further charges may be stable in each. The one level that can be compared is (+1/0): r²SCAN, HSE06 and DD-RSH-CAM put it 64%, 62% and 61% of the way up their gaps, and differ by 3% of the gap. These results aren't independent: the hybrids start from r²SCAN's structures and spins, or from each other's, and try no other charge, and r²SCAN takes HSE06's band edges.", "formation_energy_from_the_elements_in_mid_gap": {"about": "The guest comes from its element at 0 K, and any atom that it replaces returns to its own, so no compound limits their chemical potentials. The Fermi level is in the middle of HSE06's gap, and each method has its own lowest charge there. The elements have r²SCAN's structures and magnetic orders in each method, but for weak moments and moves worth under 0.05 eV, and any change that r²SCAN found in a larger supercell is added in each. Unless it's noted otherwise, the r²SCAN and rev-vdW-DF2 values are VASP's, shifted by our DFT code's difference from it on single points in r²SCAN. The HSE06 value comes from the same code and supercells as its levels, with no dispersion forces. The rev-vdW-DF2 value comes from single points in VASP on r²SCAN's structures and spins, at each charge within 0.5 eV of the lowest in r²SCAN. HSE06's and rev-vdW-DF2's formation energies haven't been checked against measurements. HSE06's value rests on elemental Zr, and a hybrid is poorly suited to a metal with partly filled d bands.", "r²SCAN": {"program": "VASP, shifted towards our DFT code", "charge": 1, "energy_eV": 0.61}, "HSE06": {"program": "our DFT code", "charge": 1, "energy_eV": 0.75, "by_charge_with_fermi_level_at_valence_band_top_eV": {"+1": -0.33, "0": 1.01}}, "rev-vdW-DF2": {"program": "VASP, shifted towards our DFT code", "charge": 1, "energy_eV": 0.93}, "agreement": {"on_the_sign": "they agree", "spread_eV": 0.32, "spread_as_percent_of_the_mean_size": 42}}, "explaining_quantities": {"about": "These are for the first supercell, and the charges that came out stable, except those whose energy is only an estimate. Each functional relaxes from the last one's structure, and stops once it's predicted to gain under 8 meV more (16 in r²SCAN, after its first step), so distances may be a few hundredths of an Å off its own minimum, or still the last one's. One k-point can split bonds that should be equal, by as much as 6% for a soft centre in a narrow gap, and so a splitting of that size doesn't show a real distortion. A guest's move off its site may be false too. Orbitals are Kohn–Sham ones at the supercell's one k-point, which misses the band edges, and count from that functional's own valence-band top with no correction for the cell's charge, so they aren't transition levels. The nearest atoms needn't all be bonded.", "host_band_edges_on_r²SCAN's_structure_with_the_mean_potentials_aligned": {"r²SCAN": {"valence_band_top_eV": 0.0, "conduction_band_bottom_eV": 1.87}, "HSE06": {"valence_band_top_eV": -0.21, "conduction_band_bottom_eV": 1.94}}, "host_static_permittivity_in_r²SCAN_principal_values": [11.2, 11.2, 11.2], "r²SCAN": {"moments_and_shares": "within VASP's atomic spheres", "nearest_atoms_of_the_replaced_atom_Å": {"As": [2.47, 2.47, 2.47, 2.47]}, "by_charge": {"+1": {"nearest_atoms_Å": {"As": [2.61, 2.62, 2.62, 2.62]}, "guest_off_its_site_Å": 0.02, "largest_move_of_a_host_atom_Å": 0.16, "the_cell's_moment_μB": 0, "highest_filled_orbital": {"eV": -0.55, "percent_on_the_guest": 3}, "lowest_empty_orbital": {"eV": 1.42, "percent_on_the_guest": 81}}, "0": {"nearest_atoms_Å": {"As": [2.63, 2.63, 2.63, 2.63]}, "guest_off_its_site_Å": 0.02, "largest_move_of_a_host_atom_Å": 0.18, "percent_of_the_trapped_carrier_on_the_guest": 82}}}, "HSE06": {"moments_and_shares": "Hirshfeld's and Voronoi's, in our DFT code", "nearest_atoms_of_the_replaced_atom_Å": {"As": [2.47, 2.47, 2.47, 2.47]}, "by_charge": {"+1": {"nearest_atoms_Å": {"As": [2.59, 2.59, 2.59, 2.59]}, "guest_off_its_site_Å": 0.02, "largest_move_of_a_host_atom_Å": 0.13, "the_cell's_moment_μB": 0, "highest_filled_orbital": {"eV": -0.59, "percent_on_the_guest": 2}, "lowest_empty_orbital": {"eV": 1.89, "percent_on_the_guest": 56}}, "0": {"nearest_atoms_Å": {"As": [2.62, 2.62, 2.62, 2.62]}, "guest_off_its_site_Å": 0.02, "largest_move_of_a_host_atom_Å": 0.17, "the_cell's_moment_μB": 1, "moment_on_the_guest_μB": 0.74, "highest_filled_orbital": {"eV": 1.08, "percent_on_the_guest": 63}, "lowest_empty_orbital": {"eV": 2.28, "percent_on_the_guest": 35}}}}, "DD-RSH-CAM": {"moments_and_shares": "Hirshfeld's and Voronoi's, in our DFT code", "nearest_atoms_of_the_replaced_atom_Å": {"As": [2.47, 2.47, 2.47, 2.47]}, "by_charge": {"+1": {"nearest_atoms_Å": {"As": [2.59, 2.59, 2.59, 2.59]}, "guest_off_its_site_Å": 0.02, "largest_move_of_a_host_atom_Å": 0.14, "the_cell's_moment_μB": 0, "highest_filled_orbital": {"eV": -0.59, "percent_on_the_guest": 2}, "lowest_empty_orbital": {"eV": 2.01, "percent_on_the_guest": 55}}, "0": {"no_atom_moved_in_this_functional": true, "nearest_atoms_Å": {"As": [2.63, 2.63, 2.63, 2.63]}, "guest_off_its_site_Å": 0.02, "largest_move_of_a_host_atom_Å": 0.18, "the_cell's_moment_μB": 1, "moment_on_the_guest_μB": 0.74, "highest_filled_orbital": {"eV": 1.03, "percent_on_the_guest": 63}, "lowest_empty_orbital": {"eV": 2.39, "percent_on_the_guest": 34}}, "-1": {"nearest_atoms_Å": {"As": [2.63, 2.63, 2.63, 2.63]}, "guest_off_its_site_Å": 0.05, "largest_move_of_a_host_atom_Å": 0.2, "the_cell's_moment_μB": 2, "moment_on_the_guest_μB": 1.23, "highest_filled_orbital": {"eV": 1.76, "percent_on_the_guest": 49}, "lowest_empty_orbital": {"eV": 2.62, "percent_on_the_guest": 10}}}}}, "structure": {"host": {"relaxed_in": "r²SCAN", "relaxed_by": "our DFT code", "cell": {"a": 5.781}, "sites": [["In", "1a", 0, 0, 0], ["Al", "3c", 0, 0.5, 0.5], ["As", "4e", 0.2605, 0.2605, 0.2605]], "starting_structure": "an ordered model of a disordered alloy, made by putting other elements into a structure from the Materials Project or the Crystallography Open Database and relaxing it with the learned potential PET-OMat"}, "defect_in_r²SCAN": {"supercell_vectors_Å": [[-5.781, -5.781, 5.781], [-5.781, 5.781, 5.781], [-5.781, 0.0, -11.561]], "the_16_nearest_atoms_from_the_guest_by_charge_Å": {"+1": [["As", 1.63, 1.44, 1.45], ["As", -1.6, -1.48, 1.45], ["As", 1.6, -1.47, -1.45], ["As", -1.62, 1.45, -1.46], ["In", 0.0, 2.9, 2.9], ["In", 0.02, 2.9, -2.92], ["In", 0.05, -2.93, 2.9], ["In", -0.04, -2.93, -2.92], ["Al", -2.94, 0.0, 2.92], ["Al", 2.95, 0.0, -2.93], ["Al", -2.95, 2.93, 0.01], ["Al", -2.95, -0.04, -2.94], ["Al", 2.96, -0.03, 2.92], ["Al", -2.94, -2.95, -0.02], ["Al", 2.96, 2.93, -0.02], ["Al", 2.95, -2.95, 0.01]], "0": [["As", 1.67, 1.44, 1.43], ["As", -1.65, 1.44, -1.45], ["As", -1.63, -1.47, 1.44], ["As", 1.63, -1.46, -1.45], ["In", 0.02, 2.87, 2.86], ["In", -0.01, 2.88, -2.89], ["In", 0.03, -2.9, 2.87], ["In", -0.01, -2.9, -2.89], ["Al", -2.94, -0.02, 2.91], ["Al", 2.95, -0.02, -2.92], ["Al", 2.96, -0.01, 2.91], ["Al", -2.95, -0.01, -2.93], ["Al", -2.95, 2.93, -0.01], ["Al", 2.96, 2.93, -0.01], ["Al", -2.95, -2.95, 0.01], ["Al", 2.96, -2.94, -0.03]]}}}, "notes": {"on all the methods": ["Charges from +1 to −3 were calculated, in a supercell of 48 atoms whose images lie 10.0 Å apart. There, at one mean-value k-point, away from Γ, VASP relaxed 53 defect structures with PBEsol, and then, with r²SCAN, the best at each charge that the defect held. A relaxation stops, often at its first step in the second functional, once it is predicted to gain under 4 meV more in the first or 8 meV in the second (16 after its first step), and that gain is counted. One that runs out of steps may have up to 50 meV left. The size correction (after Kumagai and Oba) uses a static permittivity of 11.2. Of the structures in PBEsol, 24 began from random distortions, at charges of +1, 0, −1 and −2. Where PBEsol left other forms near the best there, the lowest few were relaxed in r²SCAN too. Last, six in PBEsol began from the best structure of a nearby charge. That stage found no clearly lower state that is counted.", "Only the nearest neighbours are listed, so longer bonds may be left out.", "Every value leaves out spin–orbit coupling, which in r²SCAN narrows the host's gap by 0.10 eV (5%).", "The host was relaxed with its symmetry kept. On a coarser k-mesh that both codes took, VASP's gap with the supercell's PAW files differs from our DFT code's in HSE06 by +0.001 eV (+0.0%), and in DD-RSH-CAM by +0.015 eV (+0.7%).", "DD-RSH-CAM's share of exact exchange comes from the electronic permittivity in r²SCAN, and wasn't made self-consistent. Fitted to the screening in the random-phase approximation on r²SCAN's bands, its inverse range is 1.19 Å⁻¹.", "The search can still miss a lower structure. In 91 settled defects of a random sample, twelve further random starting structures at each charge that they held lowered the least energy at some Fermi level by over 0.1 eV in 11, in r²SCAN's first supercell. The median of those falls was 0.4 eV (17% of the gap), and the largest 1.9 eV. Counting unstable charges too, 27 of 424 states fell by over 0.1 eV. This record's values include no such further random structures.", "To scale any error here, 0.1 eV is 4.6% of this crystal's gap in HSE06. The tests and other runs of ours that the methods' notes cite mostly used earlier builds of the programs."], "on r²SCAN": ["Aligned by the mean electrostatic potential, HSE06's valence-band top lies 0.21 eV below r²SCAN's, and its conduction-band bottom 0.07 eV above r²SCAN's, whose gap is 1.87 eV with the supercell's settings. Unless it is said below, a deep level stays put while those edges move, so its depth changes by that edge's shift.", "With r²SCAN, VASP also relaxed the states that are stable or nearly so in a larger supercell, of 96 atoms whose images lie 14.2 Å apart, and corrected them likewise. That changed their energies by −0.03 eV at +1, 0.00 eV at 0, −0.01 eV at 0 with the electron trapped and −0.03 eV at −1. The results include those changes, while the structures and the relaxation that follows a capture are the first cell's. Any other charge takes the change of the nearest one that was repeated without a trapped carrier. Counting from the valence-band top, the first cell alone gave (+1/0) at 1.35 eV.", "At the level (+1/0) the electron is localised on a single Zr (one with 4 As neighbours). Its energy is taken from the orbital that it fills, in the distorted cell with that orbital empty, since r²SCAN would spread it out, and moves with the conduction-band bottom from r²SCAN to HSE06. It isn't known whether the defect can turn negative, since no starting structure put a second electron into the first one's distortion.", "At a charge of +1, it has 4 As at 2.62 Å, where Al had 4 As at 2.47 Å. At a charge of 0 the defect has the localised electron. 82% of its orbital is on one Zr. The Zr's 4 bonds to As, of 2.62 Å, lengthen by 0.01 Å.", "These energies put the crystal 11 meV per atom above its competing phases of other formulas, which is within the functional's error, so it is taken as level with them, which narrows the chemical potentials' range or fixes them.", "At a charge of 0 the defect can capture a hole from the valence-band top, which frees 1.37 eV. The atoms then move, by 1.4 amu^½ Å in mass-weighted distance, and give 0.12 eV to phonons, so the emission peaks at 1.25 eV. Of that relaxation, 0.05 eV is the correction for the cell's size, mostly for the ions' polarisation beyond it. The motion and its forces are only those within the cell. They relax too little within the cell for the phonons' energy to be told from noise, but by a classical estimate the band is 0.18 eV wide at half its height at 300 K. As it came, that energy is 35 meV, for a Huang–Rhys factor of 3.4, which is only for information. The two states' parabolas cross 3.4 eV up, which is the classical barrier to capture without light. Any error in HSE06's gap passes into these energies. This isn't the light of a transition within Zr's own d or f shells, which wasn't calculated. With so little relaxation the barrier can't be told from noise either. In our tests of an earlier version of this method in GaN, emission peaks were 0.15 to 0.9 eV too low, or 4 to 26% of its gap.", "Where Zr has a partly filled d or f shell, its levels are less sure, since r²SCAN misplaces such a shell.", "With the Fermi level at the valence-band top, the formation energy is 9.90 eV at a charge of −3. By these runs that charge is never stable, and in a larger cell the defect may not keep it.", "The chemical potentials rest on energies at 0 K in r²SCAN, by our DFT code, of the elements, the host and any competing phases, each relaxed within its symmetry and searched for lower magnetic states in small cells. Those phases were picked from lists of known and predicted crystals by earlier calculations and learned potentials' estimates, so one may have been missed. Unmeasured cells that seem to be only the host with a little of the guest weren't counted.", "The formation energy depends only on the difference between the two chemical potentials, and other pairs may give the same."], "on HSE06": ["Our DFT code then relaxed the perfect cell and seven of the defect's structures in HSE06, on the same lattice. The perfect cell's atoms moved by up to 0.01 Å, which gained 0.00 eV, and the defect's structures were given the same moves beforehand. The valence-band top and the gap of 2.15 eV are HSE06's by our DFT code for the crystal's own cell, whose atoms were relaxed likewise, but on a k-mesh and with its symmetry kept. That hardly changed the gap.", "At each structure's end our DFT code searched for a lower electronic state, with the net spin free. The atoms were held in that search, so it can miss a state that is lower only once they have moved. For the states that count it found none more than 0.03 eV lower.", "With r²SCAN, VASP also relaxed the states that are stable or nearly so in a larger supercell, of 96 atoms whose images lie 14.2 Å apart, and corrected them likewise. That changed their energies by −0.03 eV at +1, −0.01 eV at 0 and −0.03 eV at −1. HSE06 wasn't run in that cell, and its energies at those charges are given the same changes. Any other charge takes the change of the nearest one that was repeated without a trapped carrier. Where its own electron is spread and not trapped, that state takes the change of the one without it.", "As the Fermi level rises through the gap, the defect's charge goes from +1 to 0. (+1/0) lies 1.33 eV above the valence-band top and 0.82 eV below the conduction-band bottom. No negative state was found to be stable in the gap (but no starting structure put a second electron into the first one's distortion).", "Counting from the valence-band top, the study from r²SCAN's energies, in the same gap, has (+1/0) at 1.37 eV. That study's energy at a charge of 0 isn't plain r²SCAN's, whose self-interaction tends to spread a carrier. The trapped electron's energy is taken from its orbital, as calculated in the same structure without that carrier.", "At a charge of +1, it has 4 As at 2.59 Å, where Al had 4 As at 2.47 Å. At a charge of 0, with one unpaired electron and 73% of the atoms' spin on one Zr, it has 4 As at 2.62 Å, where Al had 4 As at 2.47 Å.", "The defect's own relaxation in HSE06 gained 0.01 eV at +1, 0.01 eV at 0, 0.02 eV at −1, 0.02 eV at −2 and 0.01 eV at −3. With self-interaction taken out, the study in r²SCAN traps an electron 0.78 eV from the conduction-band bottom, at a charge of 0. Methods can differ by half an eV or more on such a carrier, even on one structure.", "At a charge of 0 the defect can capture a hole from the valence-band top, which frees 1.33 eV. The atoms then move, by 1.6 amu^½ Å in mass-weighted distance, and give 0.13 eV to phonons, so the emission peaks at 1.20 eV. Of that relaxation, 0.05 eV is the correction for the cell's size, mostly for the ions' polarisation beyond it. The motion and its forces are only those within the cell. They relax too little within the cell for the phonons' energy to be told from noise, but by a classical estimate the band is 0.19 eV wide at half its height at 300 K. As it came, that energy is 35 meV, for a Huang–Rhys factor of 3.7, which is only for information. The two states' parabolas cross 2.9 eV up, which is the classical barrier to capture without light. Any error in HSE06's gap passes into these energies. This isn't the light of a transition within Zr's own d or f shells, which wasn't calculated. With so little relaxation the barrier can't be told from noise either. This hybrid's light, as it's calculated here, wasn't checked against measurement.", "Where Zr has a partly filled d or f shell, its levels are less sure, since its starting structures and spins come from semilocal functionals, and a hybrid too can misplace such a shell."], "on DD-RSH-CAM": ["Our DFT code then relaxed the perfect cell and seven of the defect's structures in DD-RSH-CAM, on the same lattice. The perfect cell's atoms hardly moved. The valence-band top and the gap of 2.26 eV are DD-RSH-CAM's by our DFT code for the crystal's own cell, whose atoms were relaxed likewise, but on a k-mesh and with its symmetry kept. That hardly changed the gap. DD-RSH-CAM's share of exact exchange falls from 100% at short range to 11% at long range, which is the inverse of the crystal's electronic permittivity, and is half way between at 0.4 Å.", "At each structure's end our DFT code searched for a lower electronic state, with the net spin free. The atoms were held in that search, so it can miss a state that is lower only once they have moved. For the states that count it found none more than 0.03 eV lower.", "With r²SCAN, VASP also relaxed the states that are stable or nearly so in a larger supercell, of 96 atoms whose images lie 14.2 Å apart, and corrected them likewise. That changed their energies by −0.03 eV at +1, −0.01 eV at 0 and −0.03 eV at −1. DD-RSH-CAM wasn't run in that cell, and its energies at those charges are given the same changes. Any other charge takes the change of the nearest one that was repeated without a trapped carrier. Where its own electron is spread and not trapped, that state takes the change of the one without it.", "As the Fermi level rises through the gap, the defect's charge goes from +1 to 0, then −1. (+1/0) lies 1.38 eV above the valence-band top and 0.88 eV below the conduction-band bottom. (0/−1) lies 2.20 eV above the valence-band top and 0.06 eV below the conduction-band bottom.", "Counting from the valence-band top, the study from r²SCAN's energies, in HSE06's gap of 2.2 eV, has (+1/0) at 1.37 eV. That puts (+1/0) 0.78 eV below HSE06's conduction-band bottom. That study's energy at a charge of 0 isn't plain r²SCAN's, whose self-interaction tends to spread a carrier. The trapped electron's energy is taken from its orbital, as calculated in the same structure without that carrier.", "At a charge of +1, it has 4 As at 2.59 Å, where Al had 4 As at 2.47 Å. At a charge of 0, with one unpaired electron and 73% of the atoms' spin on one Zr, it has 4 As at 2.63 Å, where Al had 4 As at 2.47 Å. At a charge of −1, with two unpaired electrons and 62% of the atoms' spin on one Zr, it has 4 As at 2.63 Å, where Al had 4 As at 2.47 Å.", "The defect's own relaxation in DD-RSH-CAM gained 0.01 eV at +1, 0.00 eV at 0, 0.01 eV at −1, 0.02 eV at −2 and 0.01 eV at −3. With self-interaction taken out, the study in r²SCAN traps an electron 0.78 eV from the conduction-band bottom, at a charge of 0. Methods can differ by half an eV or more on such a carrier, even on one structure.", "At a charge of 0 the defect can capture a hole from the valence-band top, which frees 1.38 eV. The atoms then move, by 1.4 amu^½ Å in mass-weighted distance, and give 0.12 eV to phonons, so the emission peaks at 1.26 eV. Of that relaxation, 0.05 eV is the correction for the cell's size, mostly for the ions' polarisation beyond it. The motion and its forces are only those within the cell. They relax too little within the cell for the phonons' energy to be told from noise, but by a classical estimate the band is 0.19 eV wide at half its height at 300 K. As it came, that energy is 36 meV, for a Huang–Rhys factor of 3.5, which is only for information. The two states' parabolas cross 3.2 eV up, which is the classical barrier to capture without light. Any error in DD-RSH-CAM's gap passes into these energies. This isn't the light of a transition within Zr's own d or f shells, which wasn't calculated. With so little relaxation the barrier can't be told from noise either. This hybrid's light, as it's calculated here, wasn't checked against measurement.", "Where Zr has a partly filled d or f shell, its levels are less sure, since its starting structures and spins come from semilocal functionals, and a hybrid too can misplace such a shell.", "No starting structure put a second electron into the first one's distortion, so a state with two may lie lower than any here, which would deepen its level or add one.", "The level (0/−1) lies so near the conduction-band bottom that the charge −1 may not be stable."]}, "run_times": ["HSE06 single point, with a search for lower states, in our DFT code, 2 runs (48 atoms): 58 to 124 s each on 8 vCPUs (AMD EPYC).", "HSE06 relaxation, with a search for lower states, in our DFT code, 8 runs (48 atoms): 80 to 1,018 s each on 8 vCPUs (AMD EPYC, Intel Xeon).", "HSE06 band edges of the host in our DFT code, 2 runs (8 atoms): 7 to 12 s each on 16 vCPUs (AMD EPYC).", "HSE06 relaxation of the host's own cell in our DFT code (8 atoms): 13 s on 8 vCPUs (AMD EPYC).", "DD-RSH-CAM single point, with a search for lower states, in our DFT code, 2 runs (48 atoms): 93 to 121 s each on 8 vCPUs (AMD EPYC, Intel Xeon).", "DD-RSH-CAM relaxation, with a search for lower states, in our DFT code, 8 runs (48 atoms): 56 to 1,888 s each on 8 vCPUs (AMD EPYC, Intel Xeon).", "DD-RSH-CAM band edges of the host in our DFT code, 2 runs (8 atoms): 8 to 15 s each on 16 vCPUs (AMD EPYC).", "DD-RSH-CAM relaxation of the host's own cell in our DFT code (8 atoms): 19 s on 8 vCPUs (AMD EPYC).", "HSE06 single point of a reference in our DFT code, 2 runs (1 to 2 atoms): 11 to 18 s each on 8 vCPUs (AMD EPYC).", "r²SCAN single point, with a search for lower states, in our DFT code, 3 runs (48 atoms): 36 to 65 s each on 8 vCPUs (AMD EPYC, Intel Xeon).", "r²SCAN single point of a reference in our DFT code, 2 runs (1 to 2 atoms): 2 to 11 s each on 8 vCPUs (AMD EPYC, Intel Xeon)."]}